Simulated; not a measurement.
{"formula": "LaCrS3", "space_group": "Pnma", "property": "surface energy and band edges", "of": {"face": "(0 0 1)", "termination": "S, with La at 0.53 Å beneath it as cut"}, "method": {"name": "r²SCAN on a slab, with HSE06 for the band edges that are marked so", "program": "dft", "known_error": "Magnets with a gap are untested, and on ten faces of other crystals ionisation energies were on average 0.8 eV too low in r²SCAN and 0.4 eV off in HSE06, and up to 1.7 and 1.1 too low."}, "notes": ["Those differ slightly, which adds to the error of any difference between the runs, and can by itself fail a check.", "The slab was started in the crystal's magnetic order, and no other was tried at the face.", "The moments are sizes, for each element's outermost atoms, however deep those lie. Each is within a sphere whose radius is about 0.4 of its atom's shortest bond, so a change in that bond at the face changes the value by that alone.", "The cut breaks 20.1 La–S (2.99 to 3.05 Å) bonds per nm², for the two new faces together.", "The slab's atoms weren't shaken in DFT, so any distortion that orders the orbitals at the face may have been missed. In our tests with a U on six faces whose ions have a choice of orbitals, shaking lowered two surface energies, by 12 and 23%.", "The slab is bare and stoichiometric. A learned potential (PET-OMat) chose its cut and starting positions, from which r²SCAN relaxed it, with its middle held. A reconstruction may have been missed.", "The remaining notes are on the crystal's structure and ground state.", "r²SCAN can choose the wrong magnetic order, or give one to a crystal that really has none."], "caution": "The crystal's structure or ground state is in some doubt; see the notes after the results.", "values": {"surface_energy_J_per_m2": 0.85, "ionisation_energy_eV": 4.74, "electron_affinity_eV": 4.06, "ionisation_energy_hse06_eV": 5.01, "electron_affinity_hse06_eV": 3.95, "gap_at_face_eV": 0.68, "tensile_surface_stress_averaged_over_directions_N_per_m": 0.2, "outer_atoms_move_out_from_slab_middle_A": {"S": 0.03}, "moment_within_spheres_of_topmost_atoms_μB": {"Cr": 2.75}, "their_moment_within_spheres_in_the_crystal_μB": {"Cr": 2.73}}, "structure": {"cell": {"a": 7.837, "b": 3.817, "c": 13.259}, "sites": [["La", "4c", 0.088, 0.25, 0.1706], ["Cr", "4c", 0.3454, 0.25, 0.9475], ["S", "4c", 0.1981, 0.25, 0.7896], ["S", "4c", 0.3337, 0.25, 0.5043], ["S", "4c", 0.4833, 0.25, 0.1076]], "relaxed_in": "r²SCAN", "starting_structure": "a calculated one from the Materials Project", "slab": {"atoms": 40, "thickness_A": 26.5, "surface_cell": {"a": 3.82, "b": 7.84, "gamma": 90.0}}}, "ground_state": {"method": "r²SCAN", "program": "dft", "energy_above_hull_meV_per_atom": 0, "magnetic_order": "antiferromagnetic"}, "notes_on_the_results": {"notes": ["The remaining notes are on the crystal's structure and ground state.", "Without a U, the gap in r²SCAN of a compound with moments on an open d shell can be several times too narrow."]}, "run_times": {"this_property": ["The learned potential PET-OMat, first guess at the structure, which DFT may not use (20 atoms): 10 s on 4 vCPUs (AMD EPYC).", "The learned potential PET-OMat, screening and relaxations of candidate slabs, 4 runs: from 40 s (at most 96 atoms, 1 face) to 5.1 min (at most 96 atoms, 13 faces) on 16 vCPUs, summing to 11 min.", "r²SCAN relaxation in a fixed cell, 6 runs (spin-polarised, cell with vacuum): from 34 s (20 atoms, 18 k-points, 5 steps) to 3.4 min (60 atoms, 12 k-points, 4 steps) on 16 vCPUs (AMD EPYC), summing to 12 min.", "r²SCAN single point, 12 runs (spin-polarised): from 15 s (20 atoms, 15 k-points, cell with vacuum) to 2.3 min (60 atoms, 24 k-points, cell with vacuum) on 16 vCPUs (AMD EPYC), summing to 12 min.", "r²SCAN single point with band energies, 4 runs (spin-polarised): from 28 s (20 atoms, 64 k-points, bands at 1 k-point) to 4.5 min (60 atoms, 24 k-points, bands at 21 k-points, cell with vacuum) on 16 vCPUs (AMD EPYC), summing to 11 min.", "r²SCAN single point with band energies (20 atoms, 24 k-points, bands at 1 k-point, spin-polarised): 34 s on 4 vCPUs (AMD EPYC).", "HSE06 single point with band energies (20 atoms, 24 k-points, bands at 1 k-point, spin-polarised): 83 s on 16 vCPUs (AMD EPYC).", "PBEsol+U single point, 6 runs (20 atoms, 8 k-points, spin-polarised): 13 to 16 s each on 4 vCPUs (AMD EPYC), summing to 86 s.", "PBEsol+U search for the lowest filling of the orbitals (20 atoms, 8 k-points, spin-polarised, light settings): 53 s on 4 vCPUs (AMD EPYC).", "HSE06 single point with band energies (20 atoms, 24 k-points, bands at 1 k-point, spin-polarised): 8.9 min on 16 vCPUs (AMD EPYC).", "HSE06 single point, unfinished (40 atoms, 10 k-points, spin-polarised, cell with vacuum): 5.0 h on 16 vCPUs (AMD EPYC).", "HSE06 single point, 2 runs (spin-polarised, cell with vacuum): 18 min (20 atoms, 15 k-points) and 2.9 h (40 atoms, 10 k-points) on 16 vCPUs (AMD EPYC).", "Together these used 147 vCPU-hours.", "These runs were for 3 cuts of its faces together."]}}